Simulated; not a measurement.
{"formula": "C16H32O4", "space_group": "P-1", "property": "band gap under pressure", "method": {"name": "r²SCAN+rVV10, from cells of slightly less and more volume with the shape and atoms relaxed, at 0 K", "program": "dft", "known_error": "In our tests of r²SCAN on nine mostly stiff crystals without moments, the gap's dE/d ln V was on average 1.0 eV from the measured one and its dE/dP 7 meV per GPa, though a soft crystal's error per GPa can be many times that."}, "notes": ["Its molecules, chains or layers are only weakly bound to one another, so the modulus, and any slope per GPa, is rough.", "The remaining notes are on the crystal's structure and ground state.", "In a crystal of molecules, the gap in r²SCAN+rVV10 was typically 35 to 45% narrower than by G₀W₀ in our tests."], "caution": "Some of these results are doubtful; see the notes after them.", "values": {"gap_slope_with_pressure_meV_per_GPa": -9.2, "gap_slope_with_log_volume_eV": 0.1, "least_direct_gap_slope_with_log_volume_eV": 0.19, "hydrostatic_bulk_modulus_GPa": 11.0}, "structure": {"cell": {"a": 5.797, "b": 7.922, "c": 9.142, "alpha": 99.62, "beta": 97.83, "gamma": 98.85}, "sites": [["C", "2i", 0.0271, 0.0679, 0.0569], ["C", "2i", 0.0698, 0.42, 0.2724], ["C", "2i", 0.0276, 0.1148, 0.6959], ["C", "2i", 0.13, 0.8941, 0.8296], ["C", "2i", 0.1643, 0.7035, 0.7948], ["C", "2i", 0.2701, 0.6531, 0.9406], ["C", "2i", 0.3349, 0.6878, 0.6814], ["C", "2i", 0.4079, 0.1872, 0.6357], ["H", "2i", -0.0507, 0.1242, 0.5821], ["H", "2i", 0.0779, 0.8378, 0.2209], ["H", "2i", 0.034, 0.5518, 0.3014], ["H", "2i", 0.1541, 0.385, 0.3745], ["H", "2i", 0.1464, 0.6549, 0.0208], ["H", "2i", 0.1944, 0.4216, 0.1928], ["H", "2i", 0.1984, 0.1534, 0.0734], ["H", "2i", 0.2592, 0.7168, 0.5745], ["H", "2i", 0.3052, 0.9766, 0.8702], ["H", "2i", 0.3081, 0.5214, 0.9161], ["H", "2i", 0.3251, 0.1912, 0.5215], ["H", "2i", 0.3715, 0.5554, 0.6606], ["H", "2i", 0.4347, 0.7414, 0.9953], ["H", "2i", 0.4596, 0.0599, 0.6362], ["H", "2i", 0.4355, 0.7111, 0.3291], ["H", "2i", 0.5035, 0.7772, 0.7232], ["O", "2i", 0.0328, 0.9368, 0.6889], ["O", "2i", 0.2517, 0.2208, 0.7399]], "relaxed_in": "r²SCAN+rVV10", "starting_structure": "a measured one from the Crystallography Open Database"}, "ground_state": {"method": "r²SCAN+rVV10", "program": "dft", "energy_above_hull_meV_per_atom": 138, "band_gap_eV": 5.29, "magnetic_order": "none"}, "notes_on_the_results": {"notes": ["With 2% less and more volume (steps of 0.02 in ln V), and the shape and atoms relaxed, the pressure changes by +0.24 and −0.20 GPa, which is a bulk modulus of 11.0 GPa. Each 1% of volume changes a by 0.42%, b by 0.23% and c by 0.32%, and the angles too.", "The r²SCAN+rVV10 gap changes by −5 meV when squeezed and by −1 meV when stretched, so dE/d ln V is 0.10 eV and dE/dP is −9.2 meV per GPa. The two sides differ, so that slope is rough.", "The least direct gap changes by −4 meV when squeezed and by +4 meV when stretched, so its dE/d ln V is 0.19 eV and its dE/dP is −17.5 meV per GPa.", "A slope of under 1 eV in the volume is within the method's error, so even its sign is unsure.", "The remaining notes are on the crystal's structure and ground state.", "Its volume ends 11% smaller and its cell's a ends 7% shorter than in the measured structure from which it began. The calculation leaves out thermal and zero-point expansion."]}, "run_times": {"this_property": ["r²SCAN+rVV10 relaxation in a fixed cell, 11 runs (52 atoms, 96 k-points): from 21 s (1 step) to 2.1 min (9 steps) on 16 vCPUs (Intel Xeon), summing to 11 min.", "r²SCAN+rVV10 single point with band energies, 3 runs (52 atoms, 24 k-points, bands at 78 k-points): 19 to 22 s each on 16 vCPUs (Intel Xeon), summing to 63 s.", "Together these used 3.3 vCPU-hours."]}}